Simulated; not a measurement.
{"formula": "Rb3TlV2O8", "space_group": "P-3m1", "property": "effective masses", "method": {"name": "r²SCAN without spin–orbit coupling or phonons, as the bare bands' conductivity masses, averaged over each edge's carriers at 300 K", "program": "The DFT code and BoltzTraP2 26.3.1"}, "notes": ["A carrier's mass is the harmonic mean over directions.", "The distance to the next band is the least at one k-point, among the states within 0.1 eV of the edge.", "Values are capped at 50 mₑ. A heavier mass is only rough, and the interpolation's noise can make it far too light.", "The remaining notes are on the crystal's structure and ground state.", "In a chromate or an alkali metal's vanadate, the gap in r²SCAN can be too wide, as four were by 15 to 23% in our tests."], "caution": "Some of these results are doubtful; see the notes after them.", "values": {"electron_mass_mₑ": 9.7, "electron_masses_by_direction_mₑ": {"in the ab plane": 6.6, "along c": "over 50"}, "electron_density_of_states_mass_mₑ": 18, "effective_density_of_conduction_states_at_300_K_per_cm3": 1.9e+21, "conduction_bottom_at": "M", "distance_to_the_next_conduction_band_eV": 1.13, "hole_mass_mₑ": 3.8, "hole_masses_by_direction_mₑ": {"in the ab plane": 3.7, "along c": 4.0}, "hole_density_of_states_mass_mₑ": 15, "effective_density_of_valence_states_at_300_K_per_cm3": 1.4e+21, "valence_top_at": "A", "distance_to_the_next_valence_band_eV": 0.0}, "structure": {"cell": {"a": 5.961, "c": 7.793}, "sites": [["Rb", "1a", 0, 0, 0], ["Rb", "2d", "1/3", "2/3", 0.3071], ["Tl", "1b", 0, 0, 0.5], ["V", "2d", "1/3", "2/3", 0.7452], ["O", "2d", "1/3", "2/3", 0.9563], ["O", "6i", 0.1747, 0.8253, 0.6714]], "relaxed_in": "r²SCAN", "starting_structure": "a calculated one from the Alexandria database"}, "ground_state": {"method": "r²SCAN", "program": "dft", "energy_above_hull_meV_per_atom": 6, "magnetic_order": "none"}, "notes_on_the_results": {"notes": ["Electrons, whose edge lies at M: 6.56 mₑ in the ab plane and 260 along c, with a harmonic mean of 9.72. Their density-of-states mass, with all bands and valleys, is 17.7 mₑ. At the edge's own wavevector, the next band lies 1.24 eV higher. Among the states within 0.1 eV of the edge, that vertical distance falls to about 1.13 eV.", "The valence band comes within 0.02 eV of its top at M too.", "Two bands meet at the valence top, to within 5 meV."], "on_the_method": {"known_error": "We have no test on bands as narrow as its electrons' and holes', whose masses depend strongly on the functional, and whose real carriers often hop as small polarons."}}, "run_times": {"this_property": ["r²SCAN single point with band energies, 2 runs (14 atoms, 36 k-points): 5 s (bands at 1 k-point) and 17 s (bands at 38 k-points) on 4 vCPUs (Intel Xeon).", "r²SCAN single point with band energies, 4 runs (14 atoms, 36 k-points): from 9 s (bands at 263 k-points) to 29 s (bands at 320 k-points) on 16 vCPUs, summing to 88 s.", "BoltzTraP2, band interpolation and Boltzmann transport (14 atoms, 7 bands, 494 irreducible k-points): 6 s on 4 vCPUs (Intel Xeon).", "Together these used 25 vCPU-minutes."]}}